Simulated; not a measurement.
{"formula": "Li2NiMn2O6", "space_group": "Cmce", "property": "infrared spectrum", "method": {"name": "r²SCAN+U (U = 2.4 eV on Ni and 1.7 eV on Mn), from the harmonic vibrations at Γ and the Born charges, with those charges from Berry phases, and with the electronic permittivity in HSE06", "program": "dft", "known_error": "In our tests of r²SCAN on 200 measured infrared and Raman lines of 41 crystals, half of the frequencies were within 1.6% and nine in ten within 7%, soft ones worst, but no intensity was compared with a measurement; none of those tests was on a magnet."}, "notes": ["In our tests HSE06's electronic permittivity was 5% below the measured one in MnO, and 7 to 25% below PBEsol+U's in four oxides.", "By symmetry, the optical modes are 7Ag + 8B1g + 7B2g + 8B3g, seen in Raman spectra alone; 10B1u + 9B2u + 7B3u, seen in infrared spectra alone; and 7Au, seen in neither.", "Only a few kinds of bond are examined in naming a mode's motion, so it may also stretch others.", "The lines are at their harmonic, transverse frequencies, and a negative one is imaginary. Stability away from Γ wasn't calculated. Intensities are areas, averaged over directions and for a mole of the formula as it's written. A relative one has the largest as 100, and is null where symmetry forbids the line. Brackets give the direction of the field that is absorbed. Only the main shares of the kinetic energy are given.", "The remaining notes are on the crystal's structure and ground state.", "In our tests on oxides, the gap in r²SCAN with a U missed measured ones by 0.5 eV on average, and was about as often too wide as too narrow.", "r²SCAN+U can choose the wrong magnetic order, or give one to a crystal that really has none."], "caution": "The crystal's structure or ground state is in some doubt; see the notes after the results.", "structure": {"cell": {"a": 8.635, "b": 4.976, "c": 10.087}, "sites": [["Li", "8e", 0.25, 0.0802, 0.25], ["Ni", "4a", 0, 0, 0], ["Mn", "8d", 0.3372, 0, 0], ["O", "8f", 0, 0.1483, 0.5992], ["O", "16g", 0.1812, 0.1778, 0.8951]], "relaxed_in": "r²SCAN+U (U = 2.4 eV on Ni and 1.7 eV on Mn)", "starting_structure": "a measured one from the Crystallography Open Database"}, "values": {"infrared_active_lines": 26, "strongest_line_cm-1": null, "as_calculated_for_the_unstable_structure": {"strongest_line_cm-1": 442, "its_intensity_km_per_mol": 2160, "total_intensity_km_per_mol": 8467, "highest_polar_longitudinal_frequency_cm-1": 710, "lines": [{"frequency_cm-1": -144, "symmetry": "B1u (∥ c)", "relative_intensity": 0, "raman_active": false, "kinetic_energy": "Li 84%"}, {"frequency_cm-1": -120, "symmetry": "B3g", "relative_intensity": null, "raman_active": true, "kinetic_energy": "Li 99%"}, {"frequency_cm-1": 46, "symmetry": "Au", "relative_intensity": null, "raman_active": false, "kinetic_energy": "Mn 44%, O 35%, Ni 21%"}, {"frequency_cm-1": 64, "symmetry": "B1g", "relative_intensity": null, "raman_active": true, "kinetic_energy": "Li 87%"}, {"frequency_cm-1": 80, "symmetry": "B1u (∥ c)", "relative_intensity": 0, "raman_active": false, "kinetic_energy": "Mn 39%, O 27%, Ni 23%"}, {"frequency_cm-1": 120, "symmetry": "B3u (∥ a)", "relative_intensity": 7, "raman_active": false, "kinetic_energy": "Li 91%"}, {"frequency_cm-1": 128, "symmetry": "B2u (∥ b)", "relative_intensity": 0, "raman_active": false, "kinetic_energy": "Ni 57%, O 23%, Mn 20%"}, {"frequency_cm-1": 188, "symmetry": "B1u (∥ c)", "relative_intensity": 0, "raman_active": false, "kinetic_energy": "Ni 68%, Mn 18%"}, {"frequency_cm-1": 193, "symmetry": "B2u (∥ b)", "relative_intensity": 0, "raman_active": false, "kinetic_energy": "Mn 43%, Ni 32%, O 21%"}, {"frequency_cm-1": 253, "symmetry": "Ag", "relative_intensity": null, "raman_active": true, "kinetic_energy": "Li 89%", "motion": "stretches Li–O"}, {"frequency_cm-1": 253, "symmetry": "B2u (∥ b)", "relative_intensity": 0, "raman_active": false, "kinetic_energy": "Li 64%, Ni 25%", "motion": "stretches Li–O"}, {"frequency_cm-1": 269, "symmetry": "B1g", "relative_intensity": null, "raman_active": true, "kinetic_energy": "Mn 82%, Li 16%"}, {"frequency_cm-1": 275, "symmetry": "B2g", "relative_intensity": null, "raman_active": true, "kinetic_energy": "Mn 93%"}, {"frequency_cm-1": 277, "symmetry": "Au", "relative_intensity": null, "raman_active": false, "kinetic_energy": "Ni 76%"}, {"frequency_cm-1": 279, "symmetry": "B3u (∥ a)", "relative_intensity": 6, "raman_active": false, "kinetic_energy": "Ni 76%"}, {"frequency_cm-1": 293, "symmetry": "B1u (∥ c)", "relative_intensity": 0, "raman_active": false, "kinetic_energy": "Ni 63%, O 18%, Mn 18%"}, {"frequency_cm-1": 302, "symmetry": "B2u (∥ b)", "relative_intensity": 4, "raman_active": false, "kinetic_energy": "Ni 46%, Mn 25%, Li 16%"}, {"frequency_cm-1": 352, "symmetry": "B3g", "relative_intensity": null, "raman_active": true, "kinetic_energy": "O 82%"}, {"frequency_cm-1": 359, "symmetry": "B1g", "relative_intensity": null, "raman_active": true, "kinetic_energy": "O 72%, Mn 20%"}, {"frequency_cm-1": 366, "symmetry": "B2g", "relative_intensity": null, "raman_active": true, "kinetic_energy": "Mn 56%, O 40%"}, {"frequency_cm-1": 370, "symmetry": "Ag", "relative_intensity": null, "raman_active": true, "kinetic_energy": "O 81%"}, {"frequency_cm-1": 380, "symmetry": "B1u (∥ c)", "relative_intensity": 1, "raman_active": false, "kinetic_energy": "O 88%"}, {"frequency_cm-1": 396, "symmetry": "B2u (∥ b)", "relative_intensity": 0, "raman_active": false, "kinetic_energy": "O 87%"}, {"frequency_cm-1": 398, "symmetry": "B1g", "relative_intensity": null, "raman_active": true, "kinetic_energy": "Mn 68%, O 31%"}, {"frequency_cm-1": 402, "symmetry": "B2g", "relative_intensity": null, "raman_active": true, "kinetic_energy": "O 70%, Mn 28%"}, {"frequency_cm-1": 411, "symmetry": "B3g", "relative_intensity": null, "raman_active": true, "kinetic_energy": "Mn 65%, O 33%"}, {"frequency_cm-1": 413, "symmetry": "Ag", "relative_intensity": null, "raman_active": true, "kinetic_energy": "Mn 66%, O 34%"}, {"frequency_cm-1": 424, "symmetry": "B1u (∥ c)", "relative_intensity": 8, "raman_active": false, "kinetic_energy": "O 70%", "motion": "stretches Mn–O"}, {"frequency_cm-1": 428, "symmetry": "B3u (∥ a)", "relative_intensity": 26, "raman_active": false, "kinetic_energy": "O 63%, Li 28%", "motion": "stretches Li–O"}, {"frequency_cm-1": 435, "symmetry": "Au", "relative_intensity": null, "raman_active": false, "kinetic_energy": "O 64%, Mn 27%", "motion": "stretches Mn–O"}, {"frequency_cm-1": 442, "symmetry": "B2u (∥ b)", "relative_intensity": 100, "raman_active": false, "kinetic_energy": "O 75%, Mn 15%", "motion": "stretches Mn–O"}, {"frequency_cm-1": 453, "symmetry": "B3u (∥ a)", "relative_intensity": 76, "raman_active": false, "kinetic_energy": "Li 50%, O 35%", "motion": "stretches Li–O and Mn–O"}, {"frequency_cm-1": 460, "symmetry": "B1g", "relative_intensity": null, "raman_active": true, "kinetic_energy": "O 70%, Li 28%", "motion": "stretches Mn–O"}, {"frequency_cm-1": 469, "symmetry": "B2g", "relative_intensity": null, "raman_active": true, "kinetic_energy": "O 91%", "motion": "stretches Mn–O"}, {"frequency_cm-1": 474, "symmetry": "B3g", "relative_intensity": null, "raman_active": true, "kinetic_energy": "O 86%"}, {"frequency_cm-1": 481, "symmetry": "B1u (∥ c)", "relative_intensity": 0, "raman_active": false, "kinetic_energy": "O 77%, Mn 16%", "motion": "stretches Mn–O"}, {"frequency_cm-1": 482, "symmetry": "B1g", "relative_intensity": null, "raman_active": true, "kinetic_energy": "O 47%, Li 43%", "motion": "stretches Li–O and Mn–O"}, {"frequency_cm-1": 484, "symmetry": "B3u (∥ a)", "relative_intensity": 42, "raman_active": false, "kinetic_energy": "O 72%, Mn 19%", "motion": "stretches Mn–O"}, {"frequency_cm-1": 486, "symmetry": "B3g", "relative_intensity": null, "raman_active": true, "kinetic_energy": "O 96%", "motion": "stretches Mn–O"}, {"frequency_cm-1": 486, "symmetry": "Au", "relative_intensity": null, "raman_active": false, "kinetic_energy": "O 83%", "motion": "stretches Mn–O and Li–O"}, {"frequency_cm-1": 491, "symmetry": "Ag", "relative_intensity": null, "raman_active": true, "kinetic_energy": "O 93%", "motion": "stretches Mn–O and Li–O"}, {"frequency_cm-1": 493, "symmetry": "B2u (∥ b)", "relative_intensity": 45, "raman_active": false, "kinetic_energy": "O 81%", "motion": "stretches Mn–O"}, {"frequency_cm-1": 499, "symmetry": "B1u (∥ c)", "relative_intensity": 53, "raman_active": false, "kinetic_energy": "Li 59%, O 39%", "motion": "stretches Li–O"}, {"frequency_cm-1": 503, "symmetry": "Ag", "relative_intensity": null, "raman_active": true, "kinetic_energy": "O 96%"}, {"frequency_cm-1": 508, "symmetry": "B1g", "relative_intensity": null, "raman_active": true, "kinetic_energy": "O 84%, Li 15%", "motion": "stretches Mn–O and Li–O"}, {"frequency_cm-1": 508, "symmetry": "B2g", "relative_intensity": null, "raman_active": true, "kinetic_energy": "O 98%", "motion": "stretches Mn–O"}, {"frequency_cm-1": 511, "symmetry": "B2u (∥ b)", "relative_intensity": 8, "raman_active": false, "kinetic_energy": "O 93%"}, {"frequency_cm-1": 513, "symmetry": "Au", "relative_intensity": null, "raman_active": false, "kinetic_energy": "O 89%"}, {"frequency_cm-1": 518, "symmetry": "B1u (∥ c)", "relative_intensity": 0, "raman_active": false, "kinetic_energy": "O 87%"}, {"frequency_cm-1": 522, "symmetry": "B2g", "relative_intensity": null, "raman_active": true, "kinetic_energy": "Li 70%, O 30%", "motion": "stretches Li–O"}, {"frequency_cm-1": 523, "symmetry": "B3u (∥ a)", "relative_intensity": 8, "raman_active": false, "kinetic_energy": "O 83%, Li 15%", "motion": "stretches Li–O and Mn–O"}, {"frequency_cm-1": 535, "symmetry": "Au", "relative_intensity": null, "raman_active": false, "kinetic_energy": "Li 70%, O 22%", "motion": "stretches Li–O"}, {"frequency_cm-1": 550, "symmetry": "B3g", "relative_intensity": null, "raman_active": true, "kinetic_energy": "O 69%, Li 23%", "motion": "stretches Mn–O"}, {"frequency_cm-1": 559, "symmetry": "B1g", "relative_intensity": null, "raman_active": true, "kinetic_energy": "O 88%", "motion": "stretches Mn–O"}, {"frequency_cm-1": 573, "symmetry": "B2g", "relative_intensity": null, "raman_active": true, "kinetic_energy": "O 65%, Li 21%", "motion": "stretches Mn–O"}, {"frequency_cm-1": 580, "symmetry": "Ag", "relative_intensity": null, "raman_active": true, "kinetic_energy": "O 87%", "motion": "stretches Mn–O"}, {"frequency_cm-1": 601, "symmetry": "B3g", "relative_intensity": null, "raman_active": true, "kinetic_energy": "O 84%", "motion": "stretches Mn–O"}, {"frequency_cm-1": 615, "symmetry": "B3u (∥ a)", "relative_intensity": 1, "raman_active": false, "kinetic_energy": "O 99%", "motion": "stretches Mn–O"}, {"frequency_cm-1": 618, "symmetry": "Au", "relative_intensity": null, "raman_active": false, "kinetic_energy": "O 97%", "motion": "stretches Mn–O"}, {"frequency_cm-1": 620, "symmetry": "Ag", "relative_intensity": null, "raman_active": true, "kinetic_energy": "O 98%", "motion": "stretches Mn–O"}, {"frequency_cm-1": 635, "symmetry": "B1u (∥ c)", "relative_intensity": 4, "raman_active": false, "kinetic_energy": "O 45%, Mn 40%", "motion": "stretches Mn–O"}, {"frequency_cm-1": 678, "symmetry": "B3g", "relative_intensity": null, "raman_active": true, "kinetic_energy": "Li 50%, O 49%", "motion": "stretches Li–O"}, {"frequency_cm-1": 679, "symmetry": "B2u (∥ b)", "relative_intensity": 0, "raman_active": false, "kinetic_energy": "O 64%, Mn 35%", "motion": "stretches Mn–O"}]}}, "ground_state": {"method": "r²SCAN+U", "program": "dft", "energy_above_hull_meV_per_atom": 85, "magnetic_order": "antiferromagnetic", "kind_of_order_is_decided_in_this_method": false}, "notes_on_the_results": {"notes": ["No line or strength counts as a value, since the structure is unstable.", "The Born charges, as means over directions and each element's atoms, are 1.22 for Li, 1.93 for Ni, 3.78 for Mn and −1.99 for O. A line's dipole needn't follow from the mean Born charges, since their principal values run from 0.86 to 1.73 for Li, from 0.76 to 2.53 for Ni, from 1.45 to 5.13 for Mn and from −3.10 to −0.86 for O.", "An imaginary frequency means that in r²SCAN+U the crystal would distort along that vibration. Moving the atoms along the vibration at 144i cm⁻¹ would lower the space group to Cmc2_1.", "The remaining notes are on the crystal's structure and ground state.", "The magnetic order is undecided, since the lowest states are too close to rank with confidence.", "The gap depends on the order: in r²SCAN+U and on the same k-points, another state, with a net moment of 4.0 μB per formula unit, has a gap that is 0.07 eV narrower."]}, "run_times": {"this_property": ["r²SCAN+U finite-difference Γ-point phonons with their ground state (22 atoms, 80 k-points, spin-polarised): 12 min on 16 vCPUs (Intel Xeon).", "r²SCAN+U single point with Berry-phase polarisation, 19 runs (22 atoms, 108 k-points, spin-polarised): 9 to 46 s each on 16 vCPUs (Intel Xeon), summing to 9.1 min.", "HSE06 single point (22 atoms, 24 k-points, spin-polarised): 25 s on 16 vCPUs (Intel Xeon).", "HSE06 DFPT permittivity and Born charges with their ground state (22 atoms, 24 k-points, further k-points of its own for the field's response, spin-polarised): 7.1 min on 32 vCPUs (Intel Xeon).", "Together these used 9.5 vCPU-hours."]}}